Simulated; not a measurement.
{"formula": "Co4Ir5", "space_group": "Immm", "property": "surface energy and work function", "of": {"face": "(0 1 0)", "termination": "Co2Ir, with 3 Ir at 1.32 Å beneath it as cut"}, "method": {"name": "r²SCAN on a slab", "program": "dft", "known_error": "In our r²SCAN tests on four faces of Fe and Ni, work functions were 0.25 to 1.0 eV too low, and Fe's mean surface energy matched measurement; other magnets' are untested."}, "notes": ["The slab was started in the crystal's magnetic order, and no other was tried at the face.", "The surface stress is rough: in our test on one face of a metal, it went from 0.8 to 1.9 N/m with the mesh and the thickness.", "The moments are sizes, for each element's outermost atoms, however deep those lie. Each is within a sphere whose radius is about 0.4 of its atom's shortest bond, so a change in that bond at the face changes the value by that alone.", "The cut breaks 41.0 Co–Ir (2.61 to 2.66 Å), 13.7 Co–Co (2.65 Å) and 6.8 Ir–Ir (2.60 Å) bonds per nm², for the two new faces together.", "The slab is bare and stoichiometric. A learned potential (PET-OMat) chose its cut and starting positions, from which r²SCAN relaxed it. A reconstruction may have been missed, and no other thickness was tried.", "The values leave out spin–orbit coupling.", "The remaining notes are on the crystal's structure and ground state.", "r²SCAN puts the magnetic metals Cr, Fe and Co too low in energy beside many of their compounds, so one that has been made can seem unstable, most of all where that element is among its competing phases.", "r²SCAN can give a metal moments that are too large, or that the real one lacks, and can choose the wrong order."], "structure": {"cell": {"a": 2.665, "b": 7.925, "c": 10.971}, "sites": [["Co", "8l", 0, 0.3357, 0.334], ["Ir", "2a", 0, 0, 0], ["Ir", "4g", 0, 0.3286, 0], ["Ir", "4i", 0, 0, 0.3275]], "relaxed_in": "r²SCAN", "starting_structure": "a calculated one from the Alexandria database", "slab": {"atoms": 36, "thickness_A": 15.9, "surface_cell": {"a": 2.66, "b": 10.97, "gamma": 90.0}}}, "values": {"surface_energy_J_per_m2": 2.38, "work_function_eV": 4.68, "tensile_surface_stress_averaged_over_directions_N_per_m": 1.1, "outer_atoms_move_out_from_slab_middle_A": {"Co": -0.19, "Ir": -0.06}, "moment_within_spheres_of_topmost_atoms_μB": {"Co": 2.09, "Ir": 0.0}, "their_moment_within_spheres_in_the_crystal_μB": {"Co": 1.91, "Ir": 0.0}}, "ground_state": {"method": "r²SCAN", "program": "dft", "energy_above_hull_meV_per_atom": 71, "magnetic_order": "antiferromagnetic"}, "notes_on_the_results": {"notes": ["Another cut of this face gives 2.52 J/m²."]}, "run_times": {"this_property": ["The learned potential PET-OMat, first guess at the structure, which DFT may not use (18 atoms): 14 s on 4 vCPUs (Intel Xeon).", "The learned potential PET-OMat, screening and relaxations of candidate slabs, 3 runs (at most 96 atoms): from 45 s (1 face) to 2.0 min (13 faces) on 16 vCPUs (Intel Xeon), summing to 3.6 min.", "r²SCAN relaxation in a fixed cell, 5 runs (spin-polarised, cell with vacuum): from 73 s (18 atoms, 70 k-points, 4 steps) to 8.6 min (36 atoms, 42 k-points, 10 steps) on 16 vCPUs (Intel Xeon), summing to 21 min.", "r²SCAN single point, 8 runs (spin-polarised): from 47 s (18 atoms, 945 k-points) to 5.4 min (36 atoms, 504 k-points) on 16 vCPUs, summing to 23 min.", "r²SCAN single point (18 atoms, 924 k-points, spin-polarised): 6 s on one H100 GPU.", "Together these used 13 vCPU-hours and 6 s of an H100.", "These runs were for 5 cuts of its faces together."]}}